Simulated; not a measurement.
{"formula": "Sr3CrSbO7", "space_group": "I4mm", "property": "magnetocrystalline anisotropy and orbital moments", "method": {"name": "r²SCAN with spin–orbit coupling, in the projected form, by second variation", "program": "dft", "known_error": "On insulators with first-row d³ or high-spin d⁵ ions in our tests, it missed the measured anisotropy by up to 0.35 meV per magnetic atom. On eight of those in the DFT code, second variation missed by up to 0.13 meV, which was half of that crystal's measured value, and gave the wrong sign for one with a tiny anisotropy. r²SCAN has no unique form for spins that can tilt. On 60 random magnets with small cells, in the DFT code but with older PAW data and coarser k-meshes, the spin–orbit part in its multicollinear form, which we trust less, differed from the projected form's by a median of 21%, and had the other sign for 6. In the projected form, second variation came within 10% of self-consistent runs for 56 of the 58 of those that had both."}, "notes": ["In the calculated order, spins are opposed in all of the Cr–Cr pairs at 3.94 Å and in none at 5.57 Å. The real crystal's pattern can be another.", "Spin–orbit coupling is added to the collinear state by second variation. In r²SCAN the spin moments within atomic spheres are Cr ±2.32 μB. This calculation leaves out the U, so its moments and gap differ from the ground state's. Without spin–orbit coupling, and on a rough k-mesh, the gap is about 0.4 eV.", "The anisotropy is for 0 K, and includes the dipolar energy. We haven't tested the orbital moments against measurements.", "The remaining notes are on the crystal's structure and ground state.", "In our tests on oxides, the gap in r²SCAN with a U missed measured ones by 0.5 eV on average, and was about as often too wide as too narrow.", "r²SCAN+U can choose the wrong magnetic order, or give one to a crystal that really has none."], "caution": "Some of these results are doubtful; see the notes after them.", "values": {"anisotropy_constant_MJ_per_m3": -0.014, "anisotropy_energy_meV_per_magnetic_atom": -0.014, "easy_plane_at_right_angles_to": "c", "direction_is_clear_of_the_known_error": false, "orbital_moments_μB": {"spins along c": {"Cr": -0.022}, "spins along [110]": {"Cr": -0.026}}}, "structure": {"cell": {"a": 3.942, "c": 20.743}, "sites": [["Sr", "2a", 0, 0, 0], ["Sr", "2a", 0, 0, 0.1628], ["Sr", "2a", 0, 0, 0.3712], ["Cr", "2a", 0, 0, 0.5773], ["Sb", "2a", 0, 0, 0.7765], ["O", "2a", 0, 0, 0.483], ["O", "2a", 0, 0, 0.6845], ["O", "2a", 0, 0, 0.8719], ["O", "4b", 0, 0.5, 0.0828], ["O", "4b", 0, 0.5, 0.2808]], "relaxed_in": "r²SCAN+U (U = 1 eV on Cr)", "starting_structure": "a calculated one, made by putting other elements into a structure from the Materials Project or the Crystallography Open Database and relaxing it with the learned potential PET-OMat"}, "ground_state": {"method": "r²SCAN+U", "program": "dft", "energy_above_hull_meV_per_atom": 22, "magnetic_order": "antiferromagnetic"}, "notes_on_the_results": {"notes": ["The spins come out lying in the plane at right angles to c. Along c they cost 0.0143 meV per magnetic atom more, so K = −0.0143 MJ/m³. K is less than semilocal functionals usually miss by in an insulator, so which direction is easier isn't settled. The order has less symmetry than the crystal, and this is for the domain whose spins are reversed by the shortest step along [1 −1 1] and kept by that along [111].", "In meV per magnetic atom, the energy along [110] less that along c is made of −0.0270 from spin–orbit coupling in second variation and +0.0127 from the dipolar fields between the atoms (without a sample's shape). Half the change in each element's spin–orbit energy is Sr −0.0058, Cr −0.0211, Sb −0.0033, O +0.0027. That splits what two elements cause together equally between them, and would add up to the first part if second order were exact.", "Orbital moments are means over a site's atoms, projected on orthogonalised (Löwdin) atomic orbitals, in second variation, and positive where parallel to the atom's spin.", "The dipolar part is summed over the spin density of the run without spin–orbit coupling. It leaves out each atom's field on itself, taking an atom to be all the points that lie nearest to it. With touching spheres as the atoms, it would be +0.0153 meV per magnetic atom, in place of +0.0127.", "In its projected form, r²SCAN sees the spin density only along the direction that is being tested, so a tilt of the spins away from that direction has no exchange field.", "The finest k-mesh has 480 points, with a smearing of 0.05 eV. The directions are compared by their free energies at that smearing. The PAW data and the cutoff, of 594 eV, are the defaults of the DFT code."]}, "run_times": {"this_property": ["r²SCAN single point (24 atoms, 60 k-points, spin-polarised): 83 s on 4 vCPUs (Intel Xeon).", "NumPy and SciPy, dipolar sum over the spin density: 27 s on 4 vCPUs (Intel Xeon).", "r²SCAN single point with force-theorem magnetic anisotropy, continued from the converged state, 2 runs (24 atoms, 60 k-points, spin-polarised): 3.1 min and 9.6 min (480-point k-mesh for the non-self-consistent bands) on 4 vCPUs (Intel Xeon).", "Together these used 58 vCPU-minutes."]}}